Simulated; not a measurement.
{"formula": "Li3DySb2", "space_group": "P-3m1", "property": "point defect", "of": {"defect": "Dy vacancy"}, "method": {"name": "r²SCAN supercell at one k-point, searched from several starting structures in PBEsol, corrected for its size, and set against HSE06's band edges", "program": "VASP 6.6.1, with our DFT code for the band edges and the permittivity, and pydefect 0.10.1 for the correction", "known_error": "This sort of defect wasn't checked systematically, but donors' levels deeper than 0.1 eV were 0.4 eV from measured ones on average, and anion vacancies' 0.6 eV; formation energies were 0.5 eV off for Schottky and Frenkel pairs, nearly all in halides, and a like calculation of neutral oxygen vacancies was 0.8 eV off; those tests had no host whose gap r²SCAN closes."}, "notes": ["Charges from +1 to −3 were calculated, in a supercell of 54 atoms whose images lie 10.6 Å apart. There, at one mean-value k-point, away from Γ, VASP relaxed 16 defect structures with PBEsol, and then, with r²SCAN, the best at each charge that the defect held. A relaxation stops, often at its first step in the second functional, once it is predicted to gain under 4 meV more in the first or 8 meV in the second, and that gain is counted. One that runs out of steps may have up to 50 meV left. The size correction (after Kumagai and Oba) uses a static permittivity of 24 to 28 by axis, from our DFT code's perturbation theory with r²SCAN. That functional gives this crystal next to no gap, so the permittivity is a rough one, from a coarse k-mesh that avoids the points of high symmetry.", "At a charge of −1 or above, the vacancy's holes can bond the anions around it in many ways. So further starting structures brought those anions together, or moved one towards the empty site. The most promising new structures, if any, were also relaxed in r²SCAN, and count where it finds them clearly lower. A still lower one isn't ruled out.", "The remaining notes are on the crystal's structure and ground state.", "Dy is calculated as trivalent, with its 4f electrons held in the core, so their moment and levels are left out. Its PAW file is pslibrary's, regenerated with an added f projector that was set by agreement with VASP.", "The ground state's values with spin–orbit coupling are our DFT code's without it, plus the changes that VASP finds in r²SCAN, since our DFT code can't add it with our PAW files that hold 4f electrons in the core."], "caution": "Some of these results are doubtful; see the notes after them.", "structure": {"cell": {"a": 4.527, "c": 7.172}, "sites": [["Li", "1a", 0, 0, 0], ["Li", "2d", "1/3", "2/3", 0.1475], ["Dy", "1b", 0, 0, 0.5], ["Sb", "2d", "1/3", "2/3", 0.7479]], "relaxed_in": "r²SCAN", "starting_structure": "a calculated one from the Materials Project"}, "values": {"host_band_gap_eV": 0.12, "stable_charges": [0, -1, -2, -3], "further_charges_may_be_stable": true, "transition_levels": [{"charges": "0/-1", "above_valence_band_eV": 0.01, "below_conduction_band_eV": 0.12, "kind": "shallow acceptor"}, {"charges": "-1/-2", "above_valence_band_eV": 0.02, "below_conduction_band_eV": 0.1, "kind": "shallow acceptor"}, {"charges": "-2/-3", "above_valence_band_eV": 0.04, "below_conduction_band_eV": 0.08, "kind": "shallow acceptor"}], "formation_energy_with_fermi_level_at_valence_band_top_eV": {"0": 1.22, "-1": 1.23, "-2": 1.25, "-3": 1.29}, "formation_energy_with_fermi_level_in_mid_gap_eV": 1.1, "growth_for_these_energies": {"favours_the_defect": "most", "chemical_potentials_from_elements_at_0_K_eV": {"Dy": -2.83}, "in_equilibrium_with": ["elemental Sb", "solid Li₂Sb from the Materials Project"]}, "opposite_growth": {"chemical_potentials_from_elements_at_0_K_eV": {"Dy": -0.19}, "in_equilibrium_with": ["solid Li₃Sb from the Materials Project", "solid LiDySb (structure by analogy)"], "adds_to_formation_energy_eV": 2.63}}, "ground_state": {"method": "r²SCAN", "program": "our DFT code", "energy_above_hull_meV_per_atom": 0, "magnetic_order_without_4f_moments": "none"}, "notes_on_the_results": {"notes": ["Aligned by the mean electrostatic potential, HSE06's valence-band top lies 0.13 eV below r²SCAN's, and its conduction-band bottom 0.01 eV below r²SCAN's, whose gap is 0.01 eV with the supercell's settings. Since its bands meet or nearly do, r²SCAN's edges needn't be the same states as HSE06's, so whatever rests on them is rough. Spin–orbit coupling is left out, and may narrow that gap by up to a few tenths of an eV. The 4f electrons of Dy are held in the core, so any band edge, level or trapping that they would bring is left out. Unless it is said below, a deep level stays put while those edges move, so its depth changes by that edge's shift.", "The level (0/−1) is shallow: no deeper state of its hole was found by a search that began in PBEsol, and a hydrogen-like model with a calculated band mass of 0.23 free-electron masses binds it by under 0.01 eV. The level (−1/−2) is shallow: no deeper state of its hole was found by a search that began in PBEsol, and a hydrogen-like model with a calculated band mass of 0.23 free-electron masses binds it by roughly 0.02 eV. The level (−2/−3) is shallow: no deeper state of its hole was found by a search that began in PBEsol, and a hydrogen-like model with a calculated band mass of 0.23 free-electron masses binds it by roughly 0.044 eV.", "At a charge of −3, its 6 nearest Sb (at first 3.16 Å away) move about 0.05 Å outwards, and its 8 nearest Li (at first 3.59 to 3.64 Å away) move by 0.1 to 0.3 Å inwards.", "With the Fermi level at the conduction-band bottom, Li on Dy's site and a distant vacancy of Li together cost 1.1 eV less, so there this vacancy may turn into such a pair.", "With the Fermi level at the valence-band top, the formation energy is 3.46 eV at a charge of +1. By these runs that charge is never stable, and in a larger cell the defect may not keep it.", "The level (−1/−2) lies so near the conduction-band bottom that the charge −2 may not be stable. The level (−2/−3) lies so near the conduction-band bottom that the charge −3 may not be stable. With so narrow a gap in r²SCAN the bands are far from parabolic, so the band mass is rough, and so is a shallow level's depth.", "The remaining notes are on the crystal's structure and ground state.", "The ground state's bands, in r²SCAN, touch or overlap only slightly, and that functional can close a real gap."]}, "run_times": {"this_property": ["Our DFT code, r²SCAN single point, 2 runs (6 atoms): 6 s (100 k-points) and 8 s (384 k-points) on 4 vCPUs (AMD EPYC).", "Our DFT code, HSE06 single point with band energies (6 atoms, 144 k-points, bands at 1 k-point): 38 s on 16 vCPUs (AMD EPYC).", "Our DFT code, r²SCAN single point with band energies (6 atoms, 196 k-points, bands at 4 k-points): 7 s on 4 vCPUs (AMD EPYC).", "Our DFT code, r²SCAN DFPT permittivity and Born charges with their ground state (6 atoms, 75 k-points): 1.8 min on 4 vCPUs (AMD EPYC).", "Our DFT code, r²SCAN DFPT Γ-point phonons with their ground state (6 atoms, 75 k-points): 4.2 min on 4 vCPUs (AMD EPYC).", "pydefect, finite-size charge corrections, 17 runs: 2 to 3 s each on 4 vCPUs (AMD EPYC), summing to 40 s.", "Its runs, timed or not, include those on the perfect crystal, and any on an element, but not those behind its hull of competing phases."]}}